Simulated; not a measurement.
{"material": "amorphous Hf₀.₈Si₀.₂O₂ on SiGe", "family": "amorphous insulators on silicon, germanium and other cubic channels", "design": {"channel": "SiGe", "host": "Hf", "guest": "Si", "share": 0.2, "nitrogen": 0}, "what": "one periodic stack of amorphous Hf₀.₈Si₀.₂O₂ and SiGe(001), with two interfaces", "formula": "Hf32Ge44O96Si52", "method": "A stack is periodic, with two abrupt interfaces on SiGe(001), and has no native oxide, interlayer, hydrogen or fixed charge. The insulator has just enough extra anions to take the electrons of the faces' cut bonds. The channel is an unstrained, ordered cell of eight atoms, and not a random alloy. The insulator was melted and quenched between the faces by the learned potential PET-MAD, with every mass set to 25 u, under restraints that keep the channel whole, its back bonds free of anions, the anions apart and the film unpolarised. Then r²SCAN relaxed it for up to about eight steps at one k-point, with the channel's inner planes held, and lined up the two sides by the potentials at their atoms. The insulator's edges are medians over 6 cells of the glass alone, which PET-MAD quenched and r²SCAN relaxed. They are from PBE0 with 1/ε∞ of exact exchange, in one snapshot of PET-MAD's zero-point and 300 K vibrations. The channel's edges are HSE06's at r²SCAN's lattice, with the valence edge raised as spin–orbit coupling raises r²SCAN's. The code is our DFT code, but for the channel's lattice and spin–orbit shift and the glass's ε∞, which are VASP's.", "check_against_measurements": {"summary": "This method failed its check, against internal photoemission from one group on 12 channels and photoemission from seven groups on silicon. Between channels, a change in the insulator's conduction edge over the channel's valence edge was 0.68 eV off (root mean square), where 0.5 was allowed and predicting no change gives 0.70. A change of insulator was 0.69 eV off for electrons, against 0.64, and 0.87 for holes, against 0.92. Without silica, both were about twice as far off as predicting no change. Against internal photoemission, the conduction edges of insulators other than silica lay 0.5 eV too low on silicon, on average, and 0.5 eV too high on germanium. Barriers for holes were 0.7 eV too high on average, and Al₂O₃'s and HfO₂'s on silicon 0.9 to 2.3 eV too high. Nine of the alloy channels weren't compared, SiGe among them. The channel's gap, which the barrier for electrons subtracts, is unchecked, as are the density, the permittivity and the bonds.", "properties": {}}, "caveats": ["The potential feels no long-range field, and it sets where the ions near the interface end up, and so the interface's dipole. Melting eight pairs again in r²SCAN moved their mean barriers by up to 0.7 eV, and the standard errors leave that out.", "A stack has a gap if r²SCAN gives it over 0.3 eV at its one k-point. The others are averaged in, and the mean is unsound if they are the majority.", "By our own rule, a cell is partly crystallised if its cations' strongest Bragg peak is over half a perfect crystal's. Glassy ones have 0.15 to 0.4 of it, and some lie between.", "The hybrid's gaps of these glasses can miss those of real films by about 2 eV either way. Silica's is 9.9 eV against a measured 8.9 (Afanas'ev and Stesmans, 2000)."], "this_stack": {"electron_barrier_ev": 2.831, "hole_barrier_ev": 2.887, "r2scan_gap_at_one_k_point_ev": 1.207}, "mean_of_all_stacks": {"electron_barrier_ev": 2.363, "hole_barrier_ev": 3.356, "percent_with_a_gap": 100.0}, "partly_crystallised": false, "strongest_bragg_peak_of_the_cations": 0.246, "mean_atom_of_the_channel_faces": {"bonds_to_insulator_anions": 2.0, "bonds_to_insulator_cations": 0.062, "bonds_along_the_face": 0.0, "share_with_under_four_bonds": 0.0}, "largest_force_left_ev_angstrom": 0.226, "quench_ps": 13.8, "structure_from_learned_potential": {"lattice_angstrom": [[11.106, 0.0, 0.0], [0.0, 11.106, 0.0], [0.0, 0.0, 32.232]], "sites_fractional": [["Si", 0.97, 0.9804, 0.4276], ["Ge", 0.2669, 0.2621, 0.4282], ["Si", 0.05, 0.5086, 0.4343], ["Ge", 0.257, 0.7418, 0.4293], ["Si", 0.5438, 0.0374, 0.4343], ["Ge", 0.7605, 0.2457, 0.4207], ["Si", 0.482, 0.4659, 0.4263], ["Ge", 0.7624, 0.7601, 0.4295], ["Si", 0.1279, 0.3731, 0.3857], ["Ge", 0.3909, 0.1207, 0.3895], ["Si", 0.1246, 0.8782, 0.3911], ["Ge", 0.3908, 0.622, 0.386], ["Si", 0.6221, 0.3709, 0.3836], ["Ge", 0.8833, 0.1151, 0.3801], ["Si", 0.6227, 0.8803, 0.3895], ["Ge", 0.8906, 0.6136, 0.3932], ["Si", 0.0053, 0.2511, 0.3433], ["Ge", 0.2499, 0.0006, 0.3471], ["Si", 0.0056, 0.7483, 0.3471], ["Ge", 0.2505, 0.5038, 0.3439], ["Si", 0.5021, 0.2466, 0.343], ["Ge", 0.7427, 0.9969, 0.3425], ["Si", 0.5066, 0.7543, 0.345], ["Ge", 0.7521, 0.5031, 0.3461], ["Si", 0.1223, 0.125, 0.3015], ["Ge", 0.3778, 0.375, 0.3015], ["Si", 0.1223, 0.625, 0.3015], ["Ge", 0.3778, 0.875, 0.3015], ["Si", 0.6223, 0.125, 0.3015], ["Ge", 0.8778, 0.375, 0.3015], ["Si", 0.6223, 0.625, 0.3015], ["Ge", 0.8778, 0.875, 0.3015], ["Si", 0.0027, 0.0, 0.2584], ["Ge", 0.2472, 0.25, 0.2584], ["Si", 0.0027, 0.5, 0.2584], ["Ge", 0.2472, 0.75, 0.2584], ["Si", 0.5027, 0.0, 0.2584], ["Ge", 0.7472, 0.25, 0.2584], ["Si", 0.5027, 0.5, 0.2584], ["Ge", 0.7472, 0.75, 0.2584], ["Si", 0.1223, 0.375, 0.2154], ["Ge", 0.3778, 0.125, 0.2154], ["Si", 0.1223, 0.875, 0.2154], ["Ge", 0.3778, 0.625, 0.2154], ["Si", 0.6223, 0.375, 0.2154], ["Ge", 0.8778, 0.125, 0.2154], ["Si", 0.6223, 0.875, 0.2154], ["Ge", 0.8778, 0.625, 0.2154], ["Si", 0.0027, 0.25, 0.1723], ["Ge", 0.2472, 0.0, 0.1723], ["Si", 0.0027, 0.75, 0.1723], ["Ge", 0.2472, 0.5, 0.1723], ["Si", 0.5027, 0.25, 0.1723], ["Ge", 0.7472, 0.0, 0.1723], ["Si", 0.5027, 0.75, 0.1723], ["Ge", 0.7472, 0.5, 0.1723], ["Si", 0.1223, 0.125, 0.1292], ["Ge", 0.3778, 0.375, 0.1292], ["Si", 0.1223, 0.625, 0.1292], ["Ge", 0.3778, 0.875, 0.1292], ["Si", 0.6223, 0.125, 0.1292], ["Ge", 0.8778, 0.375, 0.1292], ["Si", 0.6223, 0.625, 0.1292], ["Ge", 0.8778, 0.875, 0.1292], ["Si", 0.0059, 0.9968, 0.0838], ["Ge", 0.2509, 0.2426, 0.0847], ["Si", 0.9998, 0.503, 0.0865], ["Ge", 0.2503, 0.7472, 0.0849], ["Si", 0.4976, 0.0025, 0.0864], ["Ge", 0.7484, 0.2481, 0.0872], ["Si", 0.5069, 0.4978, 0.0846], ["Ge", 0.7463, 0.7487, 0.0835], ["Si", 0.1128, 0.3655, 0.0468], ["Ge", 0.3804, 0.1204, 0.0384], ["Si", 0.128, 0.8694, 0.0393], ["Ge", 0.3921, 0.6312, 0.0409], ["Si", 0.6229, 0.3644, 0.0423], ["Ge", 0.8782, 0.1273, 0.0441], ["Si", 0.6104, 0.8753, 0.0438], ["Ge", 0.8785, 0.6219, 0.0394], ["Si", 0.9801, 0.266, 0.0001], ["Ge", 0.269, 0.9765, 0.9918], ["Si", 0.026, 0.7251, 0.9974], ["Ge", 0.2446, 0.4947, 0.009], ["Si", 0.5239, 0.2273, 0.996], ["Ge", 0.7257, 0.0184, 0.0052], ["Si", 0.4886, 0.7756, 0.9933], ["Ge", 0.7684, 0.466, 0.9981], ["O", 0.9914, 0.2754, 0.8823], ["O", 0.7133, 0.4946, 0.9485], ["O", 0.1755, 0.3701, 0.7158], ["O", 0.2249, 0.2519, 0.888], ["O", 0.3747, 0.5406, 0.5254], ["O", 0.8788, 0.8704, 0.4348], ["O", 0.2126, 0.9672, 0.4834], ["Hf", 0.8989, 0.0387, 0.5262], ["O", 0.4935, 0.7464, 0.6392], ["O", 0.8184, 0.4923, 0.6062], ["O", 0.7342, 0.5137, 0.8632], ["Hf", 0.8669, 0.8636, 0.9181], ["Hf", 0.2065, 0.5836, 0.5103], ["O", 0.4198, 0.0199, 0.6384], ["O", 0.6955, 0.8754, 0.5964], ["O", 0.1905, 0.2125, 0.474], ["Hf", 0.5156, 0.8893, 0.6041], ["O", 0.8953, 0.0452, 0.5902], ["O", 0.4593, 0.2472, 0.8727], ["Hf", 0.8224, 0.3511, 0.8713], ["O", 0.1615, 0.6084, 0.4435], ["Hf", 0.191, 0.9111, 0.6217], ["Hf", 0.6198, 0.1406, 0.5201], ["O", 0.7222, 0.9844, 0.5163], ["O", 0.4523, 0.986, 0.8524], ["O", 0.9585, 0.2513, 0.6494], ["Hf", 0.8085, 0.5901, 0.6573], ["O", 0.5628, 0.5169, 0.4641], ["Hf", 0.1061, 0.391, 0.8534], ["Si", 0.5136, 0.6381, 0.6737], ["O", 0.9167, 0.9023, 0.7098], ["O", 0.7309, 0.0246, 0.6672], ["O", 0.3301, 0.1829, 0.797], ["O", 0.0754, 0.1027, 0.5376], ["O", 0.8953, 0.3338, 0.7366], ["O", 0.6579, 0.6017, 0.5536], ["Hf", 0.3636, 0.9059, 0.516], ["Si", 0.1649, 0.5692, 0.9343], ["Hf", 0.007, 0.3665, 0.6925], ["Si", 0.1617, 0.3822, 0.5826], ["Hf", 0.1152, 0.8731, 0.8329], ["O", 0.7185, 0.9401, 0.8876], ["O", 0.9348, 0.0345, 0.812], ["O", 0.1248, 0.6107, 0.9835], ["O", 0.7119, 0.7377, 0.4798], ["Hf", 0.3221, 0.3838, 0.6724], ["O", 0.5427, 0.8023, 0.7913], ["Hf", 0.8024, 0.0783, 0.8576], ["Hf", 0.3696, 0.1656, 0.5914], ["O", 0.0666, 0.5139, 0.9049], ["Hf", 0.0948, 0.9557, 0.7158], ["O", 0.8002, 0.9305, 0.9688], ["O", 0.2547, 0.4595, 0.953], ["O", 0.6358, 0.5642, 0.6641], ["O", 0.5287, 0.0823, 0.5685], ["O", 0.8189, 0.4608, 0.5247], ["Hf", 0.0304, 0.1529, 0.6078], ["Si", 0.9946, 0.7636, 0.5525], ["Hf", 0.6289, 0.6062, 0.91], ["O", 0.178, 0.0273, 0.8579], ["O", 0.5269, 0.8324, 0.5413], ["O", 0.8118, 0.2491, 0.8213], ["O", 0.4151, 0.2879, 0.632], ["O", 0.0937, 0.2854, 0.7994], ["O", 0.3142, 0.7511, 0.4818], ["Si", 0.1927, 0.0971, 0.506], ["O", 0.8861, 0.364, 0.9817], ["Hf", 0.3802, 0.3621, 0.9072], ["O", 0.0561, 0.821, 0.593], ["O", 0.0367, 0.0027, 0.6503], ["O", 0.9855, 0.7843, 0.8631], ["Si", 0.6977, 0.0425, 0.7157], ["O", 0.2, 0.8556, 0.6774], ["Hf", 0.8515, 0.9082, 0.7734], ["O", 0.6234, 0.1275, 0.9814], ["O", 0.5785, 0.1206, 0.7188], ["Si", 0.7953, 0.5516, 0.5626], ["Hf", 0.7091, 0.81, 0.5368], ["Hf", 0.9287, 0.2045, 0.7752], ["O", 0.7482, 0.2121, 0.8954], ["O", 0.451, 0.9098, 0.7223], ["O", 0.2745, 0.4765, 0.8582], ["O", 0.543, 0.6978, 0.7186], ["O", 0.3715, 0.3812, 0.4438], ["O", 0.9577, 0.4839, 0.8351], ["Hf", 0.9287, 0.3354, 0.5108], ["Si", 0.55, 0.8248, 0.7428], ["O", 0.4028, 0.5419, 0.6747], ["O", 0.1515, 0.5138, 0.5623], ["O", 0.0566, 0.4579, 0.4828], ["O", 0.9462, 0.0208, 0.8967], ["O", 0.8072, 0.0882, 0.7446], ["O", 0.2124, 0.0248, 0.9438], ["Hf", 0.0956, 0.1261, 0.91], ["O", 0.2077, 0.0957, 0.612], ["O", 0.4731, 0.514, 0.8988], ["O", 0.4526, 0.2975, 0.9601], ["O", 0.9502, 0.5281, 0.6842], ["O", 0.3256, 0.8774, 0.5771], ["O", 0.908, 0.86, 0.5289], ["O", 0.9732, 0.0606, 0.4687], ["O", 0.3623, 0.2476, 0.7118], ["O", 0.6819, 0.8985, 0.7338], ["O", 0.8282, 0.7414, 0.7979], ["Hf", 0.5852, 0.88, 0.8451], ["O", 0.0638, 0.8784, 0.7731], ["O", 0.5646, 0.708, 0.9585], ["O", 0.2491, 0.7575, 0.8334], ["O", 0.8459, 0.7528, 0.6443], ["O", 0.5185, 0.7231, 0.8711], ["O", 0.7129, 0.9772, 0.812], ["O", 0.2515, 0.6732, 0.9167], ["O", 0.3186, 0.0895, 0.5325], ["Hf", 0.8706, 0.6425, 0.846], ["O", 0.7787, 0.7139, 0.8962], ["Hf", 0.5388, 0.4873, 0.5231], ["Hf", 0.3492, 0.6457, 0.8671], ["Hf", 0.4177, 0.0696, 0.6995], ["O", 0.8655, 0.321, 0.4527], ["O", 0.0543, 0.1366, 0.7334], ["O", 0.0957, 0.717, 0.5215], ["Hf", 0.3448, 0.1248, 0.8521], ["O", 0.3833, 0.8659, 0.977], ["O", 0.8056, 0.2012, 0.5247], ["O", 0.0314, 0.3158, 0.5675], ["O", 0.4933, 0.0096, 0.4809], ["O", 0.5618, 0.3117, 0.5259], ["O", 0.9896, 0.7719, 0.9526], ["O", 0.2544, 0.0496, 0.7273], ["O", 0.0516, 0.1983, 0.9644], ["Hf", 0.2163, 0.2178, 0.7523], ["O", 0.6453, 0.1434, 0.4494], ["Hf", 0.8623, 0.927, 0.6454], ["O", 0.8775, 0.6721, 0.5586], ["O", 0.1712, 0.3842, 0.6332], ["O", 0.2689, 0.3004, 0.5644]]}, "structure_after_r2scan": {"lattice_angstrom": [[11.106, 0.0, 0.0], [0.0, 11.106, 0.0], [0.0, 0.0, 32.232]], "sites_fractional": [["Si", 0.9663, 0.9808, 0.4303], ["Ge", 0.2669, 0.2698, 0.4297], ["Si", 0.0437, 0.5114, 0.4338], ["Ge", 0.2462, 0.7421, 0.4266], ["Si", 0.5336, 0.0321, 0.4346], ["Ge", 0.7455, 0.2447, 0.4232], ["Si", 0.4747, 0.4739, 0.4246], ["Ge", 0.7597, 0.7663, 0.429], ["Si", 0.1249, 0.3731, 0.3866], ["Ge", 0.3867, 0.1251, 0.3905], ["Si", 0.1192, 0.8833, 0.3912], ["Ge", 0.3824, 0.6262, 0.3842], ["Si", 0.6163, 0.3725, 0.3842], ["Ge", 0.8781, 0.1186, 0.3838], ["Si", 0.624, 0.8845, 0.3887], ["Ge", 0.8841, 0.6169, 0.394], ["Si", 0.0023, 0.2497, 0.344], ["Ge", 0.2493, 0.0014, 0.3468], ["Si", 0.0034, 0.7487, 0.3471], ["Ge", 0.2467, 0.5013, 0.3432], ["Si", 0.5003, 0.2462, 0.3429], ["Ge", 0.7449, 0.9991, 0.3422], ["Si", 0.5064, 0.7559, 0.3445], ["Ge", 0.751, 0.5017, 0.3461], ["Si", 0.1223, 0.125, 0.3015], ["Ge", 0.3778, 0.375, 0.3015], ["Si", 0.1223, 0.625, 0.3015], ["Ge", 0.3778, 0.875, 0.3015], ["Si", 0.6223, 0.125, 0.3015], ["Ge", 0.8778, 0.375, 0.3015], ["Si", 0.6223, 0.625, 0.3015], ["Ge", 0.8778, 0.875, 0.3015], ["Si", 0.0027, 0.0, 0.2584], ["Ge", 0.2472, 0.25, 0.2584], ["Si", 0.0027, 0.5, 0.2584], ["Ge", 0.2472, 0.75, 0.2584], ["Si", 0.5027, 0.0, 0.2584], ["Ge", 0.7472, 0.25, 0.2584], ["Si", 0.5027, 0.5, 0.2584], ["Ge", 0.7472, 0.75, 0.2584], ["Si", 0.1223, 0.375, 0.2154], ["Ge", 0.3778, 0.125, 0.2154], ["Si", 0.1223, 0.875, 0.2154], ["Ge", 0.3778, 0.625, 0.2154], ["Si", 0.6223, 0.375, 0.2154], ["Ge", 0.8778, 0.125, 0.2154], ["Si", 0.6223, 0.875, 0.2154], ["Ge", 0.8778, 0.625, 0.2154], ["Si", 0.0027, 0.25, 0.1723], ["Ge", 0.2472, 0.0, 0.1723], ["Si", 0.0027, 0.75, 0.1723], ["Ge", 0.2472, 0.5, 0.1723], ["Si", 0.5027, 0.25, 0.1723], ["Ge", 0.7472, 0.0, 0.1723], ["Si", 0.5027, 0.75, 0.1723], ["Ge", 0.7472, 0.5, 0.1723], ["Si", 0.1223, 0.125, 0.1292], ["Ge", 0.3778, 0.375, 0.1292], ["Si", 0.1223, 0.625, 0.1292], ["Ge", 0.3778, 0.875, 0.1292], ["Si", 0.6223, 0.125, 0.1292], ["Ge", 0.8778, 0.375, 0.1292], ["Si", 0.6223, 0.625, 0.1292], ["Ge", 0.8778, 0.875, 0.1292], ["Si", 0.0042, 0.9986, 0.085], ["Ge", 0.2499, 0.2446, 0.0859], ["Si", 0.9981, 0.5054, 0.0872], ["Ge", 0.2506, 0.7473, 0.0856], ["Si", 0.4963, 0.004, 0.0869], ["Ge", 0.7473, 0.2493, 0.0877], ["Si", 0.5051, 0.4995, 0.0853], ["Ge", 0.746, 0.7504, 0.0847], ["Si", 0.1121, 0.368, 0.0482], ["Ge", 0.3788, 0.1249, 0.0395], ["Si", 0.1277, 0.8723, 0.0414], ["Ge", 0.3919, 0.6325, 0.0409], ["Si", 0.6209, 0.3673, 0.0433], ["Ge", 0.8776, 0.1277, 0.0445], ["Si", 0.6117, 0.8773, 0.0452], ["Ge", 0.877, 0.6264, 0.0402], ["Si", 0.9783, 0.2713, 0.0028], ["Ge", 0.2672, 0.9799, 0.9955], ["Si", 0.0268, 0.7296, 0.0002], ["Ge", 0.2422, 0.4984, 0.0117], ["Si", 0.5237, 0.2301, 0.9975], ["Ge", 0.7247, 0.0194, 0.0063], ["Si", 0.4879, 0.7805, 0.9956], ["Ge", 0.7661, 0.471, 0.0014], ["O", 0.9971, 0.2874, 0.8848], ["O", 0.7116, 0.5061, 0.9524], ["O", 0.1811, 0.3766, 0.717], ["O", 0.2303, 0.26, 0.8908], ["O", 0.3831, 0.5625, 0.5248], ["O", 0.882, 0.8669, 0.44], ["O", 0.1988, 0.9709, 0.4841], ["Hf", 0.9008, 0.0312, 0.5304], ["O", 0.4998, 0.7274, 0.6419], ["O", 0.7708, 0.5027, 0.6104], ["O", 0.7382, 0.5217, 0.8655], ["Hf", 0.8734, 0.8707, 0.9191], ["Hf", 0.2105, 0.5971, 0.5102], ["O", 0.4336, 0.0199, 0.6318], ["O", 0.6714, 0.88, 0.5935], ["O", 0.1926, 0.2201, 0.4765], ["Hf", 0.4994, 0.8661, 0.6053], ["O", 0.91, 0.0374, 0.5941], ["O", 0.4589, 0.2642, 0.8698], ["Hf", 0.8289, 0.3596, 0.8711], ["O", 0.1522, 0.6119, 0.4446], ["Hf", 0.1967, 0.9161, 0.6245], ["Hf", 0.6523, 0.1894, 0.52], ["O", 0.7238, 0.0061, 0.5155], ["O", 0.4586, 0.9994, 0.8656], ["O", 0.9734, 0.2587, 0.6499], ["Hf", 0.8009, 0.6016, 0.6602], ["O", 0.5576, 0.5419, 0.4584], ["Hf", 0.1106, 0.4023, 0.8553], ["Si", 0.5161, 0.6451, 0.684], ["O", 0.9338, 0.9091, 0.7152], ["O", 0.7586, 0.0387, 0.6677], ["O", 0.3298, 0.1513, 0.7965], ["O", 0.0736, 0.1125, 0.5388], ["O", 0.9213, 0.3449, 0.7346], ["O", 0.6822, 0.6325, 0.5496], ["Hf", 0.3496, 0.9015, 0.5147], ["Si", 0.1693, 0.576, 0.9372], ["Hf", 0.0215, 0.3876, 0.6875], ["Si", 0.1753, 0.3932, 0.5848], ["Hf", 0.1189, 0.886, 0.8353], ["O", 0.7269, 0.9452, 0.8876], ["O", 0.9406, 0.0243, 0.8139], ["O", 0.1249, 0.6153, 0.9866], ["O", 0.6977, 0.7497, 0.4781], ["Hf", 0.3287, 0.3895, 0.6785], ["O", 0.5236, 0.8518, 0.7918], ["Hf", 0.8097, 0.0857, 0.8586], ["Hf", 0.3792, 0.1688, 0.5892], ["O", 0.0703, 0.5236, 0.9076], ["Hf", 0.1174, 0.96, 0.719], ["O", 0.7997, 0.9331, 0.9696], ["O", 0.2555, 0.4634, 0.9561], ["O", 0.6452, 0.5785, 0.6865], ["O", 0.5397, 0.1394, 0.5611], ["O", 0.8333, 0.4631, 0.5317], ["Hf", 0.0397, 0.1554, 0.6083], ["Si", 0.9976, 0.7616, 0.5599], ["Hf", 0.633, 0.6154, 0.9118], ["O", 0.1821, 0.0367, 0.8627], ["O", 0.5092, 0.8275, 0.5402], ["O", 0.8278, 0.2535, 0.8219], ["O", 0.4054, 0.2581, 0.6435], ["O", 0.1057, 0.2996, 0.8015], ["O", 0.3033, 0.7524, 0.4792], ["Si", 0.1889, 0.1006, 0.5066], ["O", 0.8818, 0.3677, 0.9855], ["Hf", 0.3842, 0.3705, 0.9081], ["O", 0.0523, 0.8292, 0.6001], ["O", 0.0541, 0.0135, 0.6552], ["O", 0.9877, 0.7912, 0.8648], ["Si", 0.7079, 0.0655, 0.7135], ["O", 0.2144, 0.8548, 0.6792], ["Hf", 0.8409, 0.9219, 0.7745], ["O", 0.6226, 0.1293, 0.9836], ["O", 0.5953, 0.1518, 0.7105], ["Si", 0.8029, 0.5609, 0.5668], ["Hf", 0.6888, 0.8335, 0.5338], ["Hf", 0.9399, 0.2179, 0.7741], ["O", 0.7534, 0.2215, 0.8956], ["O", 0.4509, 0.9565, 0.719], ["O", 0.278, 0.4876, 0.8619], ["O", 0.5148, 0.7328, 0.7238], ["O", 0.3684, 0.3914, 0.446], ["O", 0.9615, 0.495, 0.8372], ["Hf", 0.938, 0.3371, 0.5152], ["Si", 0.5366, 0.8655, 0.7428], ["O", 0.4114, 0.5431, 0.6838], ["O", 0.1655, 0.5205, 0.562], ["O", 0.0466, 0.457, 0.4817], ["O", 0.9509, 0.0308, 0.8993], ["O", 0.8129, 0.1043, 0.7459], ["O", 0.2112, 0.0329, 0.9482], ["Hf", 0.0998, 0.1363, 0.9127], ["O", 0.2141, 0.0975, 0.6098], ["O", 0.4769, 0.524, 0.9027], ["O", 0.4538, 0.2977, 0.9607], ["O", 0.9546, 0.546, 0.6801], ["O", 0.3164, 0.8672, 0.5781], ["O", 0.8941, 0.8477, 0.5379], ["O", 0.9696, 0.0589, 0.4722], ["O", 0.3836, 0.2766, 0.7227], ["O", 0.6772, 0.9245, 0.7336], ["O", 0.8234, 0.7568, 0.8004], ["Hf", 0.5839, 0.8956, 0.8474], ["O", 0.1143, 0.8842, 0.775], ["O", 0.565, 0.7186, 0.9599], ["O", 0.2529, 0.771, 0.8413], ["O", 0.8274, 0.7669, 0.6479], ["O", 0.5265, 0.732, 0.8711], ["O", 0.7097, 0.9975, 0.8134], ["O", 0.2609, 0.6788, 0.9223], ["O", 0.315, 0.0856, 0.5333], ["Hf", 0.8716, 0.6536, 0.8474], ["O", 0.7855, 0.7197, 0.8992], ["Hf", 0.5521, 0.5284, 0.5182], ["Hf", 0.3544, 0.6557, 0.8712], ["Hf", 0.4297, 0.1142, 0.6908], ["O", 0.8255, 0.3018, 0.4661], ["O", 0.0703, 0.1257, 0.7457], ["O", 0.1036, 0.7306, 0.5275], ["Hf", 0.3474, 0.131, 0.8546], ["O", 0.3831, 0.8724, 0.9807], ["O", 0.8277, 0.2049, 0.5398], ["O", 0.0486, 0.3229, 0.5701], ["O", 0.471, 0.9721, 0.474], ["O", 0.5884, 0.3577, 0.5207], ["O", 0.9922, 0.7795, 0.9557], ["O", 0.2554, 0.0902, 0.7098], ["O", 0.0511, 0.2071, 0.9669], ["Hf", 0.2268, 0.224, 0.7543], ["O", 0.6249, 0.1448, 0.4528], ["Hf", 0.8857, 0.9311, 0.6511], ["O", 0.9203, 0.6443, 0.573], ["O", 0.1811, 0.4026, 0.6357], ["O", 0.2891, 0.3146, 0.5694]]}, "definitions": "The barrier for holes is the channel's valence edge less the insulator's, and that for electrons is the insulator's conduction edge less the channel's. By our own rule, the glass's valence edge passes over one filled level for every 20 anions, which in oxides usually puts it 0.2 to 0.7 eV under the highest, and with nitrogen can put it further. Its conduction edge passes over up to as many empty levels that are spread over fewer than ten atoms.", "run_times": ["r²SCAN and HSE06 on the channel's crystal in our DFT code (8 atoms): 40 s on 16 vCPUs (AMD EPYC).", "melt, quench and vibrations of the glass with PET-MAD, 6 runs (105 atoms): 2,193 to 2,435 s each on 4 vCPUs (AMD EPYC).", "r²SCAN relaxation of the glass in our DFT code, 6 runs (105 atoms): 224 to 977 s each on 16 vCPUs (AMD EPYC, Intel Xeon).", "levels of the glass in our DFT code, once with HSE06 and twice with dielectric-dependent PBE0, 6 runs (105 atoms): 405 to 776 s each on 16 vCPUs (AMD EPYC, Intel Xeon).", "melt and quench of the insulator on the channel with PET-MAD, 10 runs (224 atoms): 517 to 1,326 s each on 16 vCPUs (AMD EPYC, Intel Xeon).", "r²SCAN relaxation of the stack in our DFT code, 10 runs (224 atoms): 191 to 578 s each on 16 vCPUs (AMD EPYC, Intel Xeon)."]}